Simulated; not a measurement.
{"step": "CH2CHCHO* + O* → CH2CHCO* + OH*", "face": "Ni(111)", "about": "Part of a network of reactions for the thermal atomic layer deposition of Ni on itself. The slab was cut from the crystal at rev-vdW-DF2's lattice (a = 3.497 Å), and is 6.1 Å thick, with its lowest 50% of atoms held. It's a magnet in rev-vdW-DF2, with up to 0.7 μB on an atom, and the learned potentials that proposed its structures take no spin. In rev-vdW-DF2's tests of this slab with Cl, CO and an adatom, a finer k-mesh than the energies' moved an energy of adsorption by up to 0.01 eV (0.8%), a wider cell (where the site was the same) by 0.007 eV (0.4%), and more held layers by 0.01 eV (0.6%), where the percentages are of those energies' mean size. r²SCAN+rVV10 makes the clean slab a stronger magnet than rev-vdW-DF2 does (0.81 μB an atom against 0.65), and can stand apart on it: counted from CH₄ and H₂, it puts a C atom 0.48 eV higher, against at most 0.13 on the pure metals without spin.", "method": "Plane-wave PAW DFT in our DFT code. rev-vdW-DF2 made the structures and vibrations, from starts that learned potentials proposed, and r²SCAN+rVV10, optB88-vdW and RPBE are single points on those structures. optB88-vdW is close kin to rev-vdW-DF2, so their agreement shows little, and RPBE has no dispersion, so it binds large fragments too weakly. A star marks what is adsorbed. Each fragment is alone in its cell on a clean face, where a film that grows is crowded and rough. Energies are electronic, with no zero-point energy unless they say so. The slab is Ni64, with its lowest 32 atoms held, in a cell of 0.85 nm² by 22.5 Å, with a dipole correction. Its k-mesh is 2×2 shifted for structures and 3×3 shifted for energies, which are extrapolated from a Gaussian smearing of 0.2 eV. Each energy had a search for lower electronic states. rev-vdW-DF2's also tested for a magnet, and the other methods have spin only where it found one. Wavenumbers are with the slab held still, so by the reduced mass the stretch of a bond to one of its atoms is too low, by up to about half where that atom is much the lighter. Reactants and products are each at their lowest found, and apart, from runs that aren't among those timed here. Atoms count as bonded within 1.22 times the sum of their covalent radii plus 0.1 Å, and hollows of different stacking aren't told apart.", "search": "The learned potential PET-MAD began 18 scans and 40 guesses with the bonds half made, and refined the lowest, which it also tried at 24 other places. Another learned potential climbed from 32 copies of the lowest tops. DFT tried 4 of the lowest paths, and a lower one may exist. Moves between sites and conformers are taken to be faster than the step. One calculator jumped between all these structures, which is the likely cause of any warning on its trajectory's energy.", "known_errors": ["Against 15 barriers of small molecules on Ru, Rh, Ir and NiAl, derived from measurements (three are those of functionals that match molecular beams, one of them RPBE), the mean absolute error was 0.41 eV (46% of the mean size) in rev-vdW-DF2, 0.50 (55%) in r²SCAN+rVV10, 0.35 (39%) in optB88-vdW and 0.16 (18%) in RPBE. On average rev-vdW-DF2 put the 7 from the gas 0.56 eV (77%) too low, the 5 splittings on the surface 0.29 eV (31%) too low and the 3 recombinations 0.28 eV (22%) too high. In rev-vdW-DF2, 29 differences between them of over 0.2 eV (0.87 on average) were 58% off, and 86% had the right sign. So rev-vdW-DF2 missed our pass mark (0.2 eV and 25%, with differences under 50% off and 85% right in sign). RPBE met it. Trends between faces are barely tested. No measured case had a halogen, a precursor or a large ligand, or was on Mo or a silicide.", "A random 162 steps were searched again on PET-MAD alone, about three times as hard and from another seed. In rev-vdW-DF2 its top was over 0.1 eV lower (about 14% of a typical barrier) in 24, and that much higher in 11. Only 10 of the lower ones were converged saddles that lead to the products, and those were at most 0.5 eV lower.", "As a test of the program alone, VASP made r²SCAN+rVV10 single points on the same structures for 1099 steps of smaller fragments without spin. Its barriers differed from our DFT code's by a mean 0.004 eV (0.6% of their mean size), and by at most 0.03."], "outcome": "The top is a saddle that was converged on DFT's forces, with a negative curvature along its mode. DFT relaxations from its two sides gave the structures before and after it. Those could stop at 0.05 eV/Å, so either may be a shelf and no true minimum.", "top_above_the_reactants_eV": {"rev-vdW-DF2": 1.37, "r²SCAN+rVV10": 1.42, "optB88-vdW": 1.49, "RPBE": 1.44, "range": "0.12 eV, 8% of their mean size (0.12 eV without RPBE)"}, "reaction_energy_eV": {"rev-vdW-DF2": 0.19, "r²SCAN+rVV10": 0.11, "optB88-vdW": 0.27, "RPBE": 0.24, "range": "0.16 eV, 79% of their mean size (0.16 eV without RPBE)", "signs": "agree"}, "rates": {"about": "By transition-state theory, at kT/h over the highest in free energy of the top and the two sides, with no tunnelling, diffusion or count of equivalent paths. Where two fragments meet, a constant is per site, and is to be multiplied by both coverages. The adsorbate's atoms vibrate harmonically on a rigid slab, with imaginary modes and those under 50 cm⁻¹ raised to that, which understates the entropy of what is loosely bound.", "°C": [200, 300, 400], "forward": {"rev-vdW-DF2_zero_point_change_to_the_top_eV": -0.21, "rev-vdW-DF2_prefactor_over_the_top_at_300_°C_per_s": "8.2e+12", "log10_rate_constant_per_s": {"rev-vdW-DF2": [0.5, 2.8, 4.3], "r²SCAN+rVV10": [-0.1, 2.3, 3.9], "optB88-vdW": [-0.8, 1.7, 3.4], "RPBE": [-0.2, 2.1, 3.8], "range": [1.3, 1.1, 0.9], "range_without_RPBE": [1.3, 1.1, 0.9]}}, "backward": {"rev-vdW-DF2_zero_point_change_to_the_top_eV": -0.13, "rev-vdW-DF2_prefactor_over_the_top_at_300_°C_per_s": "5.7e+12", "log10_rate_constant_per_s": {"rev-vdW-DF2": [1.6, 3.5, 4.9], "r²SCAN+rVV10": [0.2, 2.4, 4.0], "optB88-vdW": [1.1, 3.2, 4.6], "RPBE": [1.3, 3.3, 4.8], "range": [1.4, 1.1, 0.9], "range_without_RPBE": [1.4, 1.1, 0.9]}}}, "in_rev-vdW-DF2": {"apart": {"CH2CHCHO*": "C to 1 Ni (×3); O to 2 Ni", "O*": "O to 3 Ni", "CH2CHCO*": "C to 2 Ni; C to 1 Ni; C to 3 Ni; O to 1 Ni", "OH*": "O to 3 Ni"}, "along_the_path": {"before": {"eV_against_the_top_on_the_structures_mesh": -1.32, "parting_C6–H7_Å": 1.1, "forming_H7–O9_Å": 3.21, "bonded": "C to 1 Ni (×2); C to 2 Ni; O to 2 Ni; O to 3 Ni"}, "top": {"eV_against_the_top_on_the_structures_mesh": 0.0, "parting_C6–H7_Å": 1.48, "forming_H7–O9_Å": 1.31, "bonded": "C to 2 Ni (×2); C to 1 Ni; H to 1 Ni; O to 1 Ni; O to 3 Ni"}, "after": {"eV_against_the_top_on_the_structures_mesh": -1.03, "parting_C6–H7_Å": 3.13, "forming_H7–O9_Å": 0.97, "bonded": "C to 2 Ni; C to 1 Ni; C to 3 Ni; O to 1 Ni; O to 3 Ni"}}, "at_the_top": {"bonds_to_the_slab_Å": {"C1–Ni(s)": [2.12, 2.15], "C4–Ni(s)": [2.04], "C6–Ni(s)": [2.05, 2.16], "H7–Ni(s)": [1.73], "O8–Ni(s)": [1.93], "O9–Ni(s)": [1.89, 1.89, 2.03]}, "own_bonds_Å": {"C1–H2": 1.13, "C1–H3": 1.1, "C1–C4": 1.45, "C4–H5": 1.1, "C4–C6": 1.44, "C6–O8": 1.3}, "bader_charge_e": -1.33, "bader_charges_e": {"C1": -0.23, "H2": 0.04, "H3": 0.07, "C4": -0.09, "H5": 0.07, "C6": 0.41, "H7": 0.35, "O8": -1.02, "O9": -0.93}, "work_function_eV": {"clean": 5.33, "with_it": 4.99}, "d_band_centre_of_the_bonded_atoms_when_clean_eV": -1.46, "moment_of_the_cell_μB": {"clean": 41.45, "with_it": 40.49}, "largest_move_of_a_slab_atom_Å": 0.13, "wavenumbers_cm-1": "1636i 105 168 183 290 306 321 336 364 392 418 469 518 558 813 913 961 1052 1090 1102 1229 1325 1357 1370 2665 2971 3031", "structure_Å": "C1 0.00 0.00 1.78; H2 -0.99 -0.53 1.90; H3 0.76 -0.57 2.34; C4 -0.04 1.43 2.03; H5 0.73 1.90 2.66; C6 -1.19 2.23 1.67; H7 -2.49 1.54 1.71; O8 -1.25 3.50 1.97; O9 -3.63 1.02 1.33; Ni(s) -1.09 -0.44 0.01; Ni(s) 1.32 -0.35 0.11; Ni(s) 0.16 1.81 0.04; Ni(s) -2.30 1.80 0.01; Ni(s) -1.12 4.00 0.11; Ni(s) -3.60 -0.41 0.09; Ni(s) -4.85 1.80 0.11"}}, "run_times": ["a search for a fragment's poses with the learned potential PET-MAD (72 atoms): 481 s on 16 vCPUs (AMD EPYC).", "a search for a step's saddles with the learned potential PET-MAD (73 atoms): 1,247 s on 16 vCPUs (AMD EPYC).", "rev-vdW-DF2 search for a saddle and its ends in our DFT code, with the learned potential PET-MAD choosing the steps, 2 runs (73 atoms): 721 to 1,302 s each on 16 vCPUs (AMD EPYC).", "rev-vdW-DF2 relaxation of a slab in our DFT code (64 atoms): 78 s on 16 vCPUs (AMD EPYC).", "rev-vdW-DF2 single point on a slab in our DFT code, with a search for lower electronic states, 3 runs (64 to 73 atoms): 143 to 168 s each on 16 vCPUs (AMD EPYC, Intel Xeon).", "r²SCAN+rVV10 single point on a slab in our DFT code, with a search for lower electronic states, 2 runs (64 to 73 atoms): 550 to 582 s each on 16 vCPUs (AMD EPYC, Intel Xeon).", "optB88-vdW single point on a slab in our DFT code, with a search for lower electronic states, 2 runs (64 to 73 atoms): 158 to 249 s each on 16 vCPUs (AMD EPYC, Intel Xeon).", "RPBE single point on a slab in our DFT code, with a search for lower electronic states, 2 runs (64 to 73 atoms): 246 to 316 s each on 16 vCPUs (Intel Xeon).", "searches for saddles and their ends with a learned potential, and not DFT (73 atoms): 18 s on one shared H100.", "rev-vdW-DF2 force constants of an adsorbate by finite differences in our DFT code, 2 runs (73 atoms): 675 to 1,208 s each on 16 vCPUs (AMD EPYC, Intel Xeon)."]}